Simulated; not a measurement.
{"formula": "PbMnO3", "space_group": "C2/c", "property": "orbital make-up of the electronic states", "method": {"name": "r²SCAN+U (U = 1.7 eV on Mn), with Löwdin's projections of the states", "program": "our DFT code", "known_error": "In our tests on eleven compounds of Cr to Ni, VASP's U, which acts on other orbitals than our DFT code's, gave the d states 1 to 9 points more of the valence edge, in one made the lowest empty state another band's, and moved the d states' centre up by up to 0.4 eV and the anion's p down by up to 0.6 in the five where those were compared, while another choice of orbitals often changes a share by 10 to 60% of itself."}, "notes": ["Our DFT code projects the states on free atoms' orbitals, made orthogonal by Löwdin's method, and our own script averages over energy, so counts and shares are approximate.", "A shell's centre is the mean energy of the middle 80% of its filled states, over all its element's atoms, and its marks are the means around their 10% and 90% points. Its count includes its share of the bonds, so a formally empty shell has one too.", "What a shell has below the lowest energy that is counted, as in the 2s bands of N, O and F, is left out, so its count can be short.", "Energies are from the valence-band top, and states are counted down to −12 eV, or −17 for Pb 6s. A shell may have gaps between its marks, so its centre is a mean and needn't be a level. Weight in a distant band can pull a mark far out, and the centre too.", "The U lowers the filled states of the shell that it acts on and raises the empty ones, so these figures depend on its size.", "The shares of the highest filled and the lowest empty state are means over any states that are degenerate with them. Those within 0.3 eV can differ, since a flatter band nearby can outweigh that state.", "The rest of the states lies in shells that aren't named, such as most elements' outer s, or in no orbital, as between the atoms. Most metals' empty p shells aren't projected on, so their neighbours' counts and shares take in part of that weight.", "These states are calculated without spin–orbit coupling, which would split Pb 6p.", "The remaining notes are on the crystal's structure and ground state.", "A real form can lie above another if it is made at high pressure or temperature. DFT can also misrank two forms, as r²SCAN puts rutile above anatase, and hcp Co above bcc.", "In our tests on oxides, the gap in r²SCAN with a U missed measured ones by 0.5 eV on average, and was about as often too wide as too narrow.", "r²SCAN+U can choose the wrong magnetic order, or give one to a crystal that really has none."], "caution": "The crystal's structure or ground state is in some doubt; see the notes after the results.", "structure": {"cell": {"a": 5.488, "b": 9.525, "c": 13.564, "beta": 91.44}, "sites": [["Pb", "4e", 0, 0.0049, 0.25], ["Pb", "8f", -0.0005, 0.3313, 0.5853], ["Mn", "4a", 0, 0, 0], ["Mn", "8f", 0.0121, 0.3368, 0.1566], ["O", "4e", 0, 0.4842, 0.25], ["O", "8f", 0.0361, 0.17, 0.0761], ["O", "8f", 0.2109, 0.0806, 0.9064], ["O", "8f", 0.2171, 0.4231, 0.4333], ["O", "8f", 0.2215, 0.2632, 0.2584]], "relaxed_in": "r²SCAN+U (U = 1.7 eV on Mn)", "starting_structure": "a calculated one from the Materials Project"}, "values": {"filled_shells": {"Pb 6s": {"electrons_per_atom": 1.9, "centre_eV": -5.48, "lower_mark_eV": -7.8, "upper_mark_eV": -0.6}, "Pb 6p": {"electrons_per_atom": 0.8, "centre_eV": -3.52, "lower_mark_eV": -6.0, "upper_mark_eV": -1.3}, "Mn 3d": {"electrons_per_atom": 4.8, "centre_eV": -4.3, "lower_mark_eV": -6.2, "upper_mark_eV": -1.5}, "O 2p": {"electrons_per_atom": 4.9, "centre_eV": -2.93, "lower_mark_eV": -5.9, "upper_mark_eV": -0.8}}, "shares_within_0.3_eV_of_the_valence_band_top_percent": {"O 2p": 68, "Pb 6s": 20, "Mn 3d": 9, "Pb 6p": 2, "the rest": 2}, "shares_within_0.3_eV_of_the_conduction_band_bottom_percent": {"Mn 3d": 63, "O 2p": 29, "Pb 6p": 1, "Pb 6s": 1, "the rest": 7}, "shares_of_the_highest_filled_state_percent": {"O 2p": 69, "Pb 6s": 21, "Mn 3d": 7, "Pb 6p": 1, "the rest": 2}, "shares_of_the_lowest_empty_state_percent": {"Mn 3d": 65, "O 2p": 28, "the rest": 7}}, "ground_state": {"method": "r²SCAN+U", "program": "our DFT code", "energy_above_hull_meV_per_atom": 91, "magnetic_order": "antiferromagnetic"}, "notes_on_the_results": {"notes": ["The remaining notes are on the crystal's structure and ground state.", "The crystal lies 91 meV per atom above another structure of this formula, one from Alexandria in space group R-3.", "In rougher runs, whose k-points may differ, another magnetic order lies only 1.4 meV per Mn above the one that is given, and has a gap in r²SCAN+U that is about 0.3 eV narrower."]}, "run_times": {"this_property": ["Our DFT code, r²SCAN+U single point with density of states (30 atoms, 108 k-points, 576-point k-mesh for the density of states, spin-polarised): 4.3 min on 16 vCPUs (AMD EPYC)."]}}